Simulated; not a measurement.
{"formula": "Ca2AuZn3", "space_group": "Fmmm", "property": "electric field gradients and quadrupole couplings", "method": {"name": "r²SCAN", "program": "dft", "known_error": "These runs use's own PAW data, which differ from the ground state's."}, "notes": ["The gradients are for atoms at rest. Vzz is the tensor's principal value of largest size. A coupling is the size of eQVzz/h, for the isotope's tabulated quadrupole moment Q (Stone, IAEA, INDC(NDS)-0833, 2021). A site's number counts its element's sites in the structure's order.", "Spin–orbit coupling is left out, which can move the gradients at and beside Au. In our tests it moved some heavy elements' by next to nothing, and Bi's in Bi₂Se₃ by over half."], "caution": "Some of these results are doubtful; see the notes after them.", "structure": {"cell": {"a": 7.581, "b": 8.931, "c": 15.387}, "sites": [["Ca", "8f", 0.25, 0.25, 0.25], ["Ca", "8g", 0.2445, 0, 0], ["Au", "8i", 0, 0, 0.1667], ["Zn", "8i", 0, 0, 0.3358], ["Zn", "16m", 0, 0.2463, 0.4177]], "relaxed_in": "r²SCAN", "starting_structure": "a calculated one from the Alexandria database"}, "values": {"sites": {"Ca1": {"Vzz_1e21_V_per_m2": -1.11, "asymmetry": 0.45, "isotope": "43Ca", "quadrupole_coupling_size_MHz": 1.1, "highest_NQR_line_MHz": 0.23}, "Ca2": {"Vzz_1e21_V_per_m2": -1.04, "asymmetry": 0.47, "isotope": "43Ca", "quadrupole_coupling_size_MHz": 1.02, "highest_NQR_line_MHz": 0.214}, "Au": {"Vzz_1e21_V_per_m2": 26.4, "asymmetry": 0.01, "Vzz_axis": "along a", "isotope": "197Au", "quadrupole_coupling_size_MHz": 349, "highest_NQR_line_MHz": 174}, "Zn1": {"Vzz_1e21_V_per_m2": 9.04, "asymmetry": 0.07, "isotope": "67Zn", "quadrupole_coupling_size_MHz": 26.7, "highest_NQR_line_MHz": 7.99}, "Zn2": {"Vzz_1e21_V_per_m2": 7.58, "asymmetry": 0.09, "isotope": "67Zn", "quadrupole_coupling_size_MHz": 22.4, "highest_NQR_line_MHz": 6.7}}}, "ground_state": {"method": "r²SCAN", "program": "dft", "energy_above_hull_meV_per_atom": 31, "magnetic_order": "none"}, "notes_on_the_results": {"notes": ["By Löwdin's projections in the DFT code, Au's d orbitals hold 9.73 electrons, and dxy + dx²−y² − (dxz + dyz)/2 − dz² is −0.03, with z along the axis of Vzz. These counts move charge from anions to cations, so they compare only between sites with like neighbours, and to about 0.03 electron. A positive imbalance makes Vzz more positive, but uneven p orbitals, which aren't counted, often outweigh it.", "The gradient at Au is less sure than the known error says. Those of linear gold(I) were 11 to 38% too small, and those of square-planar gold(III) up to 1.9 mm/s off, most of all where the measured one is near zero.", "At Ca1, Ca2, Zn1 and Zn2, a coarser mesh of k-points may change the gradient by up to a quarter, or by 0.04 × 10²¹ V/m² where it is small.", "The remaining notes are on the crystal's structure and ground state.", "Another structure of this formula, one from OQMD in space group Cm, lies 21 meV per atom below the crystal."]}, "run_times": {"this_property": ["r²SCAN single point with electric field gradients (12 atoms, 720 k-points): 29 s on 4 vCPUs (AMD EPYC).", "r²SCAN single point with electric field gradients on a coarser k-mesh as a check (12 atoms, 400 k-points): 57 s on 4 vCPUs (Intel Xeon).", "r²SCAN single point (12 atoms, 400 k-points): 13 s on 16 vCPUs (AMD EPYC).", "Together these used 9.2 vCPU-minutes."]}}